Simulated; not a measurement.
{"formula": "Mg2Mn3O8", "space_group": "R-3m", "property": "magnetic ground state among collinear orders", "method": {"name": "r²SCAN+U (U = 1.7 eV on Mn)", "program": "dft", "known_error": "On oxides and halides with a U in our tests, it told rightly whether a magnet has a net moment or is an antiferromagnet in 158 of 184, missed measured ordered moments by 0.3 μB on average, and gave an order to 10 of 11 that really have none. Its competing phases and elements may have used one too. Put on one zero, their energies agreed within 0.13 meV per atom in nine of ten, but about one magnetic run in fifty ended in another state."}, "notes": ["The moments are spins alone, and a site's is that within a sphere whose radius is about 0.4 of its atom's shortest bond.", "In our tests on oxides, the gap in r²SCAN with a U missed measured ones by 0.5 eV on average, and was about as often too wide as too narrow."], "caution": "Some of these results are doubtful; see the notes after them.", "structure": {"cell": {"a": 5.651, "c": 14.318}, "sites": [["Mg", "6c", 0, 0, 0.3511], ["Mn", "9d", 0.5, 0, 0.5], ["O", "6c", 0, 0, 0.0986], ["O", "18h", 0.1539, 0.8461, 0.2412]], "relaxed_in": "r²SCAN+U (U = 1.7 eV on Mn)", "starting_structure": "a guess, made by putting other elements into another crystal's structure, and relaxing or resizing it with learned potentials"}, "values": {"magnetic_order": "ferromagnetic", "kind_of_order_is_decided_in_this_method": true, "net_moment_μB_per_formula_unit": 9.0, "magnetisation_T": 0.79, "site_moments_μB": {"Mn": 2.64}, "list_of_orders": [{"order": "parallel spins", "energy_meV_per_magnetic_atom": 0}, {"order": "spins opposed in none of the Mn–Mn pairs at 2.83 Å and all at 5.04 Å", "energy_meV_per_magnetic_atom": 1.0}, {"order": "spins opposed in 1/3 of the Mn–Mn pairs at 2.83 Å and 1/3 at 5.04 Å", "energy_meV_per_magnetic_atom": 6.0}, {"order": "spins opposed in 1/3 of the Mn–Mn pairs at 2.83 Å and 2/3 at 5.04 Å", "energy_meV_per_magnetic_atom": 6.2}]}, "ground_state": {"method": "r²SCAN+U", "program": "dft", "energy_above_hull_meV_per_atom": 0}, "notes_on_the_results": {"notes": ["By their coarse meshes of k-points, the list's energies can be several meV off.", "This is the lowest state found from nine collinear starts. The list's distances and energies, per Mn, are from rougher runs with fewer k-points, on the structure relaxed from parallel spins. With the full k-points, and relaxed only where that promised a gain, the best other state lies 1.0 meV per Mn higher. The list leaves out further states, from +14.8 up."]}}